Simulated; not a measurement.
{"formula": "BaBi2CoO2(PO4)2", "space_group": "P2_1/c", "property": "band gap", "method": {"name": "HSE06, without phonons or spin–orbit coupling, but for the values that name the coupling", "program": "dft", "known_error": "In our tests on 44 magnetic insulators of 3d metals, HSE06 missed the measured gap, mostly an edge of absorption, by 0.7 eV on average, and was usually too wide."}, "notes": ["Excitations within a partly filled d shell can absorb light far below this gap.", "That is with the moments along c, and is only an estimate, since a magnet's band edges may be other states in the two methods.", "Coordinates of k are in the reciprocal axes of the conventional cell.", "The remaining notes are on the crystal's structure and ground state.", "r²SCAN+U can choose the wrong magnetic order, or give one to a crystal that really has none."], "caution": "The crystal's structure or ground state is in some doubt; see the notes after the results.", "structure": {"cell": {"a": 12.096, "b": 5.46, "c": 13.83, "beta": 105.07}, "sites": [["Ba", "4e", 0.1096, 0.1863, 0.3736], ["Bi", "4e", 0.2318, 0.7354, 0.1574], ["Bi", "4e", 0.4672, 0.2088, 0.3211], ["Co", "4e", 0.3592, 0.2448, 0.0725], ["P", "4e", 0.0774, 0.2282, 0.1164], ["P", "4e", 0.3422, 0.7314, 0.4216], ["O", "4e", 0.036, 0.7319, 0.9599], ["O", "4e", 0.0767, 0.5095, 0.6776], ["O", "4e", 0.1021, 0.0578, 0.6946], ["O", "4e", 0.1805, 0.2145, 0.0696], ["O", "4e", 0.2591, 0.684, 0.8212], ["O", "4e", 0.3166, 0.0371, 0.9423], ["O", "4e", 0.3185, 0.597, 0.0028], ["O", "4e", 0.3883, 0.0266, 0.7003], ["O", "4e", 0.3941, 0.5242, 0.6842], ["O", "4e", 0.4657, 0.7386, 0.9147]], "relaxed_in": "r²SCAN+U (U = 2.3 eV on Co)", "starting_structure": "a calculated one from the Open Quantum Materials Database"}, "values": {"band_gap_eV": 4.12, "gap_type": "direct", "valence_top_at": "zone-boundary point k = (0.5, 0, 0)", "conduction_bottom_at": "zone-boundary point k = (0.5, 0, 0)", "least_direct_gap_eV": 4.12, "band_gap_with_spin_orbit_eV": 3.6, "sizes_of_the_largest_moments_within_atomic_spheres_μB": {"Co": 2.65}}, "ground_state": {"method": "r²SCAN+U", "program": "dft", "energy_above_hull_meV_per_atom": 0, "band_gap_eV": 3.38, "band_gap_with_spin_orbit_eV": 2.86, "magnetic_order": "ferromagnetic", "kind_of_order_is_decided_in_this_method": false}, "notes_on_the_results": {"notes": ["Both edges belong to the minority spin.", "The gap with spin–orbit coupling is HSE06's, less the 0.52 eV that the coupling takes from the gap in r²SCAN+U on this structure.", "The remaining notes are on the crystal's structure and ground state.", "The magnetic order is undecided, since the lowest states are too close to rank with confidence.", "The gap depends on the order: in r²SCAN+U and on the same k-points, another state, with opposed spins and no net moment, has a gap that is 0.08 eV wider.", "The ground state's band edges weren't searched for again with spin–orbit coupling, so its gap with that may be too wide."]}, "run_times": {"this_property": ["HSE06 single point with band energies (64 atoms, 8 k-points, bands at 4 k-points, spin-polarised): 4.0 min on 32 vCPUs (AMD EPYC)."]}}